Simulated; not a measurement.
{"formula": "Tl2Hg2PtBr8", "space_group": "C2/m", "property": "orbital make-up of the electronic states", "method": {"name": "r²SCAN+rVV10, with Löwdin's projections of the states", "program": "our DFT code", "known_error": "In our tests on 61 crystals, our DFT code and VASP agreed within 0.05 eV on a centre and 1 point on a share nine times in ten, but another choice of orbitals often changes a share by 10 to 60% of itself, and typically moves a centre by 0.1 eV, or by 0.3 for an early metal's d and 0.7 for a metal's p."}, "notes": ["Our DFT code projects the states on free atoms' orbitals, made orthogonal by Löwdin's method, and our own script averages over energy, so counts and shares are approximate.", "A shell's centre is the mean energy of the middle 80% of its filled states, over all its element's atoms, and its marks are the means around their 10% and 90% points. Its count includes its share of the bonds, so a formally empty shell has one too.", "Energies are from the valence-band top, and states are counted down to −12 eV, or −17 for Tl 6s, Tl 6p, Hg 5d and Br 4p. A shell may have gaps between its marks, so its centre is a mean and needn't be a level. Weight in a distant band can pull a mark far out, and the centre too.", "The shares of the highest filled and the lowest empty state are means over any states that are degenerate with them. Those within 0.3 eV can differ, since a flatter band nearby can outweigh that state.", "The rest of the states lies in shells that aren't named, such as most elements' outer s, or in no orbital, as between the atoms. Most metals' empty p shells aren't projected on, so their neighbours' counts and shares take in part of that weight.", "The remaining notes are on the crystal's structure and ground state.", "In our tests on compounds of Rh, Ir, Pd, Pt or Au with oxygen or a halogen, the gap in r²SCAN+rVV10 was typically 30 to 50% narrower than HSE06's, which may itself be too wide.", "With spin–orbit coupling a gap in r²SCAN+rVV10 is usually too narrow, so it needn't be nearer the real one than the gap without."], "caution": "The crystal's structure or ground state is in some doubt; see the notes after the results.", "structure": {"cell": {"a": 11.726, "b": 6.981, "c": 10.037, "beta": 108.05}, "sites": [["Tl", "4i", 0.3993, 0, 0.1652], ["Hg", "4i", 0.1327, 0, 0.4033], ["Pt", "2a", 0, 0, 0], ["Br", "4i", 0.089, 0, 0.6956], ["Br", "4i", 0.3538, 0, 0.5043], ["Br", "8j", 0.1397, 0.2438, 0.1295]], "relaxed_in": "r²SCAN+rVV10", "starting_structure": "a calculated one, made by putting other elements into a structure from the Materials Project or the Crystallography Open Database and relaxing it with the learned potential PET-OMat"}, "values": {"filled_shells": {"Tl 6s": {"electrons_per_atom": 2.0, "centre_eV": -3.86, "lower_mark_eV": -5.2, "upper_mark_eV": -1.2}, "Tl 6p": {"electrons_per_atom": 0.8, "centre_eV": null, "lower_mark_eV": null, "upper_mark_eV": -1.0}, "Hg 5d": {"electrons_per_atom": 9.9, "centre_eV": -6.58, "lower_mark_eV": -7.2, "upper_mark_eV": -5.6}, "Pt 5d": {"electrons_per_atom": 8.8, "centre_eV": -1.54, "lower_mark_eV": -4.6, "upper_mark_eV": -0.1}, "Br 4p": {"electrons_per_atom": 5.4, "centre_eV": -2.51, "lower_mark_eV": -4.9, "upper_mark_eV": -0.9}}, "shares_within_0.3_eV_of_the_valence_band_top_percent": {"Pt 5d": 57, "Br 4p": 35, "Tl 6s": 2, "Tl 6p": 1, "Hg 5d": 1, "the rest": 4}, "shares_within_0.3_eV_of_the_conduction_band_bottom_percent": {"Br 4p": 39, "Pt 5d": 18, "Tl 6p": 4, "Hg 5d": 2, "the rest": 37}, "shares_of_the_highest_filled_state_percent": {"Br 4p": 46, "Pt 5d": 44, "Tl 6s": 8, "Tl 6p": 1, "the rest": 1}, "shares_of_the_lowest_empty_state_percent": {"Br 4p": 37, "Pt 5d": 23, "Tl 6p": 5, "Hg 5d": 1, "the rest": 34}}, "ground_state": {"method": "r²SCAN+rVV10", "program": "our DFT code", "energy_above_hull_meV_per_atom": 16, "magnetic_order": "none"}, "notes_on_the_results": {"notes": ["Part of Tl 6p lies far down, among the s bands, which pull its lower mark down to −15.0 eV, and can pull its centre too, which comes out at −5.00 eV, so neither is given as a value.", "These states are calculated without spin–orbit coupling, which would split Br 4p, Hg 5d, Pt 5d and Tl 6p.", "The remaining notes are on the crystal's structure and ground state.", "The crystal's strongest bonds, judged by their lengths, formed layers before its relaxation, and now form a three-dimensional network."]}, "run_times": {"this_property": ["Our DFT code, r²SCAN+rVV10 single point with density of states (13 atoms, 75 k-points, 600-point k-mesh for the density of states): 58 s on 16 vCPUs (Intel Xeon)."]}}